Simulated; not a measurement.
{"film": "amorphous sp²-bonded BN", "gas": "He", "method": "Plane-wave PAW DFT in VASP 6.6.1, at Γ, in fixed periodic cells with one neutral molecule or atom of the gas. The learned potential PET-MAD-S 1.6, with D3, proposed the sites and paths, and chose the optimiser's steps. Any structure here was then relaxed on r²SCAN+rVV10's own forces, with a cutoff of 400 eV and VASP's standard PAW datasets for most non-metals. Those settings also gave the vibrations, and leave multiple bonds such as N₂'s about 1% too long. Energies are single points at those structures, with more accurate datasets and a cutoff of 600 eV, in r²SCAN+rVV10, rev-vdW-DF2, PBE0-D3(BJ) and r²SCAN. The last lacks long-range dispersion, and any of them may prefer another site or path than the first's. Spin is assumed to be absent. Energies have no zero-point or thermal term, unless they say so.", "cells": "The film is modelled by 5 periodic cells, with no surface, which were chosen from 12 for a low energy and a wide gap. Each was built from chosen groups, with no dangling bond, by Wooten, Winer and Weaire's bond switching on our own rough springs, at a chosen 2.1 g/cm³, so its chemistry is assumed, and a deposited film has more defects. The learned potential PET-MAD-S 1.6 then relaxed each, with or without a brief anneal, and kept whichever of 20 or more local disturbances lowered it, and r²SCAN+rVV10 relaxed it to zero stress. This case tried 5 of them, with their atoms relaxed again in VASP.", "check_against_measurements": "This case has no verdict of its own. r²SCAN+rVV10's medians, with zero-point energy, were compared with measurements by marks that were set beforehand. For He, Ne, H₂, O₂, Ar and N₂ in plain, melt-quenched amorphous SiO₂ they're 0.07 eV from silica glass's heats of solution on average, and five bind too strongly. That passes the mark of 0.1 eV, but is 64% of their mean size, so it shows little more than that they're small. SiO₂ of ordinary density that was built by bond switching does the same.", "known_errors": "These are in r²SCAN+rVV10, with percentages of the values' mean size. A case's cells scatter by 0.12 eV (33%) on average, as a standard deviation, so a median of five is itself rough. In cells of 22 films, nearly all of light elements, eight k-points, relaxing at the final settings, or single points in a second code (our DFT code) each moved the value by at most 0.006 eV (under 2%) on average, as did eight copies of the cell with one molecule, in the learned potential. A harder search from another seed found a site more than 0.05 eV lower in 1 of 30 cells, by 0.38 eV (57% of that one).", "film_alone": {"atoms_in_a_cell": {"B": 66, "N": 66}, "density_g_per_cm3": 2.12, "median_gap_at_Γ_eV": {"r²SCAN+rVV10": 2.46, "rev-vdW-DF2": 1.95, "PBE0-D3(BJ)": 4.1, "r²SCAN": 2.49}}, "definitions": "A cell's energy of solution is that of moving one molecule or atom from the vacuum to the lowest site found in that cell, and is negative where it binds. The gas has to stay whole, with no new covalent bond, though it may bind to a metal's ion, and H₂O, NH₃, HF and H₂ to any cation. The potential relaxed it from dozens of starts in each cell, and r²SCAN+rVV10 from the lowest few of those. A real film also has rare sites that cells so small lack, which could hold the first of a gas more tightly. The gas's vibrations are harmonic, with the film held. One whose force constant is negative or under 0.05 eV/Å² is listed as soft, and is raised to that wherever it's used. The film's strain energy is that of its atoms as they stand, with the gas taken away, minus the relaxed film's. Two of the film's atoms count as bonded up to 0.33 Å beyond their covalent radii's sum, but not a metal to a metal, Si or Ge, nor two cations that only share an edge. A bond is listed as broken or made only if their distance also changes by more than 0.5 Å.", "cells_with_a_value": 5, "median_energy_of_solution_eV": {"r²SCAN+rVV10": -0.05, "rev-vdW-DF2": -0.06, "PBE0-D3(BJ)": -0.05, "r²SCAN": 0.0}, "methods_with_dispersion_agree": {"on_the_sign": true, "spread_eV": 0.01}, "r²SCAN+rVV10's_median_with_the_gas's_zero-point_energy_eV": -0.03, "by_cell": {"cell 1": {"energy_above_the_free_gas_eV": {"r²SCAN+rVV10": -0.06, "rev-vdW-DF2": -0.07, "PBE0-D3(BJ)": -0.05, "r²SCAN": -0.01}, "r²SCAN+rVV10": {"zero-point_energy_above_the_free_gas's_eV": 0.01, "gas's_wavenumbers_per_cm": ["soft", 60, 120], "nearest_contacts_Å": "He···B 3.00, He···N 3.27, He···N 3.28, He···N 3.32, He···N 3.33, He···B 3.35", "gas's_Bader_charge": -0.01, "from_its_centre_to_the_untouched_film's_nearest_atom_Å": 3.0, "film's_largest_move_Å": "N 0.00", "film's_strain_energy_eV": 0.0, "film's_bonds_changed": "none", "film's_atoms_within_4_Å_of_that_centre": "B -2.19 0.47 2.00; N 1.88 1.13 -2.43; N -1.16 0.90 2.94; N 1.87 -1.43 -2.35; N -2.74 1.50 1.16; B 2.83 1.15 -1.36; B 2.84 -1.27 -1.28; B -3.08 -1.24 0.54; N -3.33 -0.17 -0.41; N -2.65 -0.93 1.89; N -0.77 2.96 1.53; N -2.22 -1.59 -2.07; B -3.30 1.22 -0.12; N 0.68 3.46 -0.41; N 2.92 -2.07 -0.08; B -3.10 -0.50 -1.78; B -2.09 2.76 1.07; B -0.76 2.33 2.83; B 2.05 -0.17 -3.16; B 0.94 -2.53 -2.63; B -0.48 -0.08 3.75; N -0.26 2.65 -2.68; N 3.07 2.25 -0.48; N 3.69 -0.05 -1.25; B 1.08 2.13 -3.15; N -0.86 -1.48 3.58; B -1.54 -1.56 -3.32; B 2.14 3.35 -0.25"}}, "cell 2": {"energy_above_the_free_gas_eV": {"r²SCAN+rVV10": -0.02, "rev-vdW-DF2": -0.02, "PBE0-D3(BJ)": -0.02, "r²SCAN": 0.04}, "r²SCAN+rVV10": {"zero-point_energy_above_the_free_gas's_eV": 0.03, "gas's_wavenumbers_per_cm": [70, 160, 200], "nearest_contacts_Å": "He···B 2.76, He···N 2.91, He···N 2.94, He···B 2.99, He···N 2.99, He···N 3.04", "gas's_Bader_charge": -0.02, "from_its_centre_to_the_untouched_film's_nearest_atom_Å": 2.76, "film's_largest_move_Å": "N 0.02", "film's_strain_energy_eV": 0.0, "film's_bonds_changed": "none", "film's_atoms_within_4_Å_of_that_centre": "B 1.80 -0.83 1.93; N -2.42 -1.26 1.00; N -0.06 0.78 -2.84; B 0.54 1.93 -2.22; N -0.27 2.68 -1.30; N 2.82 -0.68 0.91; N -2.30 1.09 -1.71; N 1.27 0.23 2.78; B -1.46 0.47 -2.76; N -0.68 -2.95 0.91; B 0.75 -2.89 1.05; B 1.15 1.67 2.62; N 1.26 -2.17 2.18; B -1.73 -2.32 1.75; N -0.20 2.16 2.61; B -1.18 -3.19 -0.41; B -1.72 2.50 -1.63; B -2.98 -1.74 -0.26; N -2.49 0.93 2.28; B -3.03 -0.38 1.99; B -1.40 1.40 3.14; N 1.55 -3.42 0.01; B -3.60 0.54 -1.28; B 3.73 0.44 0.89; B 0.47 3.78 -0.71; N -0.40 -3.61 -1.53; N 3.41 1.84 0.77; B 3.00 2.59 -0.36; B 0.77 0.24 -3.91"}}, "cell 3": {"energy_above_the_free_gas_eV": {"r²SCAN+rVV10": -0.05, "rev-vdW-DF2": -0.06, "PBE0-D3(BJ)": -0.05, "r²SCAN": 0.0}, "r²SCAN+rVV10": {"zero-point_energy_above_the_free_gas's_eV": 0.02, "gas's_wavenumbers_per_cm": ["soft", 90, 110], "nearest_contacts_Å": "He···B 3.14, He···B 3.21, He···N 3.26, He···B 3.27, He···N 3.28, He···N 3.29", "gas's_Bader_charge": -0.01, "from_its_centre_to_the_untouched_film's_nearest_atom_Å": 3.14, "film's_largest_move_Å": "N 0.01", "film's_strain_energy_eV": 0.0, "film's_bonds_changed": "none", "film's_atoms_within_4_Å_of_that_centre": "B 1.25 2.07 -2.01; B 0.86 -2.98 -0.81; N 0.94 2.66 1.64; B 1.30 1.59 2.54; N -0.14 2.25 -2.39; N 0.32 -3.23 0.53; B -0.76 0.20 3.23; N -0.73 -1.26 3.08; N -2.78 -1.00 1.73; N -0.11 -2.86 -1.89; N 1.80 2.80 -0.83; B -1.79 -1.86 2.28; B 1.97 2.89 0.59; N -1.91 0.97 2.88; B -2.96 0.34 2.14; B -1.93 3.11 0.49; N 0.40 1.01 3.60; N 2.29 -2.87 -0.96; B 1.21 -3.24 1.65; B -1.07 -3.62 0.70; B -1.50 -3.20 -1.62; N 2.73 1.23 2.49; N 2.13 1.43 -3.00; B -0.59 3.53 -1.72; N -1.45 3.22 1.83; N -3.77 -1.15 -0.59"}}, "cell 4": {"energy_above_the_free_gas_eV": {"r²SCAN+rVV10": -0.06, "rev-vdW-DF2": -0.07, "PBE0-D3(BJ)": -0.06, "r²SCAN": -0.01}, "r²SCAN+rVV10": {"zero-point_energy_above_the_free_gas's_eV": 0.01, "gas's_wavenumbers_per_cm": ["soft", "soft", 80], "nearest_contacts_Å": "He···B 3.08, He···B 3.30, He···N 3.37, He···B 3.38, He···N 3.39, He···B 3.45", "gas's_Bader_charge": -0.01, "from_its_centre_to_the_untouched_film's_nearest_atom_Å": 3.08, "film's_largest_move_Å": "N 0.00", "film's_strain_energy_eV": 0.0, "film's_bonds_changed": "none", "film's_atoms_within_4_Å_of_that_centre": "B -1.76 1.92 1.64; B -2.68 1.69 -0.92; N -2.73 1.89 0.55; B -0.64 0.46 3.29; N -1.86 0.88 2.69; B 0.20 -2.42 -2.46; N 0.83 -3.07 -1.34; N 0.41 2.66 -2.34; B 1.68 2.72 -1.63; N 0.40 1.45 3.29; N -3.29 0.49 -1.48; B -0.79 3.16 -1.63; N 3.20 -0.35 -1.83; B -3.03 -0.82 -2.01; B 3.42 -1.33 -0.74; N -3.03 -1.95 -1.03; B -2.00 -2.90 -1.39; N -1.21 -2.50 -2.60; N -0.97 3.08 2.04; N -2.10 2.57 -1.90; N 1.73 3.50 -0.43; N 1.03 -1.66 -3.44; B 0.02 -3.96 -0.53"}}, "cell 5": {"energy_above_the_free_gas_eV": {"r²SCAN+rVV10": -0.04, "rev-vdW-DF2": -0.04, "PBE0-D3(BJ)": -0.03, "r²SCAN": 0.01}, "r²SCAN+rVV10": {"zero-point_energy_above_the_free_gas's_eV": 0.02, "gas's_wavenumbers_per_cm": [80, 130, 170], "nearest_contacts_Å": "He···B 2.90, He···N 2.98, He···N 3.03, He···B 3.06, He···B 3.06, He···B 3.08", "gas's_Bader_charge": -0.02, "from_its_centre_to_the_untouched_film's_nearest_atom_Å": 2.9, "film's_largest_move_Å": "N 0.02", "film's_strain_energy_eV": 0.0, "film's_bonds_changed": "none", "film's_atoms_within_4_Å_of_that_centre": "B 0.34 0.84 -2.76; N 2.61 0.72 1.24; N -2.66 -0.02 1.44; B 3.06 0.02 0.05; B -3.05 0.30 0.06; B -2.03 1.20 -1.98; B 0.95 -1.49 -2.55; N -2.63 1.52 -0.67; N -0.79 1.73 -2.50; B 2.21 -2.16 0.78; B 2.30 1.73 -1.36; N 1.94 -1.56 2.10; N 0.31 -2.62 -1.92; N 3.03 -1.40 -0.10; N 0.14 -0.52 -3.33; N 1.62 1.56 -2.63; B 2.49 2.19 1.02; N 2.17 2.73 -0.32; B 2.56 -0.22 2.39; B -2.69 -1.38 1.87; N 3.35 0.78 -1.12; B 0.64 -3.48 -0.75; B -2.63 1.03 2.44; N 2.38 -1.46 -2.56; N -3.68 -0.74 -0.79; N 1.75 -3.48 0.26; B -0.98 -2.83 2.56; N -1.88 -1.78 3.03; B 3.26 -1.73 -1.52"}}}, "run_times": ["r²SCAN+rVV10 relaxation and vibrations of the free gas, in VASP (1 atoms): 45 s on 16 vCPUs (AMD EPYC).", "single points in r²SCAN+rVV10, then rev-vdW-DF2, then r²SCAN, then PBE0-D3(BJ), in VASP, 16 runs (1 to 133 atoms): 185 to 1,982 s each on 16 vCPUs (AMD EPYC, Intel Xeon).", "r²SCAN+rVV10 relaxation of the film alone, in VASP, 6 runs (132 atoms): 158 to 346 s each on 16 vCPUs (AMD EPYC, Intel Xeon).", "the search for sites and paths with the learned potential PET-MAD-S 1.6, 5 runs (133 atoms): 1,432 to 3,433 s each on 16 vCPUs (AMD EPYC).", "r²SCAN+rVV10 relaxation of the gas at a site, in VASP, 20 runs (133 atoms): 138 to 690 s each on 16 vCPUs (AMD EPYC, Intel Xeon).", "r²SCAN+rVV10 search for the saddle at a top, in VASP, 16 runs (133 atoms): 264 to 892 s each on 16 vCPUs (AMD EPYC, Intel Xeon).", "r²SCAN+rVV10 relaxations from both sides of the highest top, in VASP, 5 runs (133 atoms): 793 to 2,325 s each on 16 vCPUs (AMD EPYC).", "single points in r²SCAN+rVV10, in VASP, 10 runs (132 atoms): 160 to 324 s each on 16 vCPUs (AMD EPYC, Intel Xeon).", "r²SCAN+rVV10 vibrations of the gas in the held film, in VASP, 10 runs (133 atoms): 242 to 514 s each on 16 vCPUs (AMD EPYC, Intel Xeon)."]}